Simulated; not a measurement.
{"step": "CH3CHC(C)O* → CH2CHC(C)O* + H*", "face": "Ru(10-15)", "about": "Part of a network of reactions for the thermal atomic layer deposition of Ru on itself. The slab was cut from the crystal at rev-vdW-DF2's lattice (a = 2.711, c = 4.276 Å), and is 7.2 Å thick, with its lowest 50% of atoms held. It has narrow (0001) terraces, between steps of both close-packed sorts. In rev-vdW-DF2's tests of this slab with Cl, CO and an adatom, a finer k-mesh than the energies' moved an energy of adsorption by up to 0.01 eV (0.6%), a wider cell (where the site was the same) by 0.01 eV (0.6%), and more held layers by 0.13 eV (7.0%), where the percentages are of those energies' mean size.", "method": "Plane-wave PAW DFT in our DFT code. rev-vdW-DF2 made the structures and vibrations, from starts that learned potentials proposed, and r²SCAN+rVV10, optB88-vdW and RPBE are single points on those structures. optB88-vdW is close kin to rev-vdW-DF2, so their agreement shows little, and RPBE has no dispersion, so it binds large fragments too weakly. A star marks what is adsorbed. Each fragment is alone in its cell on a clean face, where a film that grows is crowded and rough. Energies are electronic, with no zero-point energy unless they say so. The slab is Ru80, with its lowest 40 atoms held, in a cell of 1.35 nm² by 25 Å, with a dipole correction. Its k-mesh is 2×2 shifted for structures and 3×3 for energies, which are extrapolated from a Gaussian smearing of 0.2 eV. Each energy had a search for lower electronic states. rev-vdW-DF2's also tested for a magnet, and the other methods have spin only where it found one. Wavenumbers are with the slab held still, so by the reduced mass the stretch of a bond to one of its atoms is too low, by up to about half where that atom is much the lighter. Reactants and products are each at their lowest found, and apart, from runs that aren't among those timed here. Atoms count as bonded within 1.22 times the sum of their covalent radii plus 0.1 Å, and hollows of different stacking aren't told apart.", "search": "The learned potential PET-MAD began 18 scans and 40 guesses with the bonds half made, and refined the lowest, which it also tried at 24 other places. Another learned potential climbed from 32 copies of the lowest tops. DFT tried 2 of the lowest paths, and a lower one may exist. Moves between sites and conformers are taken to be faster than the step. One calculator jumped between all these structures, which is the likely cause of any warning on its trajectory's energy.", "known_errors": ["Against 15 barriers of small molecules on Ru, Rh, Ir and NiAl, derived from measurements (three are those of functionals that match molecular beams, one of them RPBE), the mean absolute error was 0.41 eV (46% of the mean size) in rev-vdW-DF2, 0.50 (55%) in r²SCAN+rVV10, 0.35 (39%) in optB88-vdW and 0.16 (18%) in RPBE. On average rev-vdW-DF2 put the 7 from the gas 0.56 eV (77%) too low, the 5 splittings on the surface 0.29 eV (31%) too low and the 3 recombinations 0.28 eV (22%) too high. In rev-vdW-DF2, 29 differences between them of over 0.2 eV (0.87 on average) were 58% off, and 86% had the right sign. So rev-vdW-DF2 missed our pass mark (0.2 eV and 25%, with differences under 50% off and 85% right in sign). RPBE met it. Trends between faces are barely tested. No measured case had a halogen, a precursor or a large ligand, or was on Mo or a silicide.", "A random 162 steps were searched again on PET-MAD alone, about three times as hard and from another seed. In rev-vdW-DF2 its top was over 0.1 eV lower (about 14% of a typical barrier) in 24, and that much higher in 11. Only 10 of the lower ones were converged saddles that lead to the products, and those were at most 0.5 eV lower.", "As a test of the program alone, VASP made r²SCAN+rVV10 single points on the same structures for 1099 steps of smaller fragments without spin. Its barriers differed from our DFT code's by a mean 0.004 eV (0.6% of their mean size), and by at most 0.03."], "outcome": "The top is a saddle that was converged on DFT's forces, with a negative curvature along its mode. DFT relaxations from its two sides gave the structures before and after it. Those could stop at 0.05 eV/Å, so either may be a shelf and no true minimum.", "top_above_the_reactants_eV": {"rev-vdW-DF2": 0.43, "r²SCAN+rVV10": 0.4, "optB88-vdW": 0.52, "RPBE": 0.64, "range": "0.24 eV, 48% of their mean size (0.12 eV without RPBE)"}, "reaction_energy_eV": {"rev-vdW-DF2": -0.27, "r²SCAN+rVV10": -0.35, "optB88-vdW": -0.21, "RPBE": -0.09, "range": "0.26 eV, 113% of their mean size (0.14 eV without RPBE)", "signs": "agree"}, "rates": {"about": "By transition-state theory, at kT/h over the highest in free energy of the top and the two sides, with no tunnelling, diffusion or count of equivalent paths. Where two fragments meet, a constant is per site, and is to be multiplied by both coverages. The adsorbate's atoms vibrate harmonically on a rigid slab, with imaginary modes and those under 50 cm⁻¹ raised to that, which understates the entropy of what is loosely bound.", "°C": [200, 300, 400], "forward": {"rev-vdW-DF2_zero_point_change_to_the_top_eV": -0.14, "rev-vdW-DF2_prefactor_over_the_top_at_300_°C_per_s": "3.1e+12", "log10_rate_constant_per_s": {"rev-vdW-DF2": [9.3, 9.9, 10.3], "r²SCAN+rVV10": [9.6, 10.1, 10.5], "optB88-vdW": [8.3, 9.1, 9.6], "RPBE": [7.1, 8.1, 8.8], "range": [2.5, 2.0, 1.7], "range_without_RPBE": [1.3, 1.0, 0.9]}}, "backward": {"rev-vdW-DF2_zero_point_change_to_the_top_eV": -0.01, "rev-vdW-DF2_prefactor_over_the_top_at_300_°C_per_s": "8.4e+12", "log10_rate_constant_per_s": {"rev-vdW-DF2": [5.5, 6.8, 7.8], "r²SCAN+rVV10": [4.9, 6.4, 7.4], "optB88-vdW": [5.1, 6.5, 7.5], "RPBE": [5.2, 6.6, 7.5], "range": [0.6, 0.4, 0.4], "range_without_RPBE": [0.6, 0.4, 0.4]}}}, "in_rev-vdW-DF2": {"apart": {"CH3CHC(C)O*": "C to 3 Ru; C to 2 Ru; O to 1 Ru; C to 1 Ru", "CH2CHC(C)O*": "C to 3 Ru; C to 2 Ru; O to 1 Ru; C to 1 Ru (×2)", "H*": "H to 2 Ru"}, "along_the_path": {"before": {"eV_against_the_top_on_the_structures_mesh": -0.41, "parting_C6–H9_Å": 1.1, "bonded": "C to 3 Ru; C to 2 Ru; O to 1 Ru; C to 1 Ru"}, "top": {"eV_against_the_top_on_the_structures_mesh": 0.0, "parting_C6–H9_Å": 1.62, "bonded": "C to 3 Ru; C to 2 Ru; O to 1 Ru; C to 1 Ru (×2); H to 1 Ru"}, "after": {"eV_against_the_top_on_the_structures_mesh": -0.54, "parting_C6–H9_Å": 2.67, "bonded": "C to 3 Ru; C to 1 Ru (×3); O to 1 Ru; H to 3 Ru"}}, "at_the_top": {"bonds_to_the_slab_Å": {"C1–Ru(s)": [2.01, 2.04, 2.07], "C2–Ru(s)": [2.45, 2.52], "O3–Ru(s)": [2.0], "C4–Ru(s)": [2.14], "C6–Ru(s)": [2.27], "H9–Ru(s)": [1.69]}, "own_bonds_Å": {"C1–C2": 1.47, "C2–O3": 1.33, "C2–C4": 1.45, "C4–H5": 1.09, "C4–C6": 1.44, "C6–H7": 1.09, "C6–H8": 1.09}, "bader_charge_e": -0.97, "bader_charges_e": {"C1": -0.51, "C2": 0.59, "O3": -1.02, "C4": -0.1, "H5": 0.07, "C6": -0.09, "H7": 0.08, "H8": 0.06, "H9": -0.05}, "work_function_eV": {"clean": 4.87, "with_it": 4.62}, "d_band_centre_of_the_bonded_atoms_when_clean_eV": -1.45, "largest_move_of_a_slab_atom_Å": 0.13, "wavenumbers_cm-1": "868i 110 182 218 269 306 359 366 427 514 552 621 629 800 860 902 1017 1055 1147 1159 1222 1355 1427 1777 3030 3070 3113", "structure_Å": "C1 0.00 0.00 -0.04; C2 0.94 0.14 1.08; O3 1.63 -0.91 1.51; C4 1.19 1.45 1.66; H5 0.38 2.18 1.67; C6 2.47 1.73 2.24; H7 3.04 0.89 2.65; H8 2.59 2.67 2.78; H9 3.61 2.09 1.15; Ru(s) 0.19 1.45 -1.50; Ru(s) 0.52 -1.34 -1.49; Ru(s) -1.91 -0.18 -0.63; Ru(s) 2.47 1.70 -0.03; Ru(s) 2.81 -1.06 -0.11"}}, "run_times": ["a search for a fragment's poses with the learned potential PET-MAD (89 atoms): 644 s on 16 vCPUs (AMD EPYC).", "a search for a step's saddles with the learned potential PET-MAD (89 atoms): 1,069 s on 16 vCPUs (AMD EPYC).", "rev-vdW-DF2 search for a saddle and its ends in our DFT code, with the learned potential PET-MAD choosing the steps (89 atoms): 1,021 s on 16 vCPUs (Intel Xeon).", "rev-vdW-DF2 relaxation of a slab in our DFT code (80 atoms): 45 s on 16 vCPUs (AMD EPYC).", "rev-vdW-DF2 single point on a slab in our DFT code, with a search for lower electronic states, 3 runs (80 to 89 atoms): 31 to 750 s each on 16 vCPUs (AMD EPYC, Intel Xeon).", "r²SCAN+rVV10 single point on a slab in our DFT code, with a search for lower electronic states, 2 runs (80 to 89 atoms): 170 to 272 s each on 16 vCPUs (AMD EPYC).", "optB88-vdW single point on a slab in our DFT code, with a search for lower electronic states, 2 runs (80 to 89 atoms): 45 to 114 s each on 16 vCPUs (AMD EPYC).", "RPBE single point on a slab in our DFT code, with a search for lower electronic states, 2 runs (80 to 89 atoms): 39 to 81 s each on 16 vCPUs (AMD EPYC).", "searches for saddles and their ends with a learned potential, and not DFT (89 atoms): 21 s on one shared H100.", "rev-vdW-DF2 force constants of an adsorbate by finite differences in our DFT code, 2 runs (89 atoms): 674 to 1,277 s each on 16 vCPUs (AMD EPYC, Intel Xeon)."]}